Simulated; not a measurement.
{"formula": "Cu2ZnSnS4", "space_group": "Pmn2_1", "property": "point defect", "of": {"defect": "Cu on Zn's site"}, "method": {"name": "HSE06 supercell at one k-point, with the atoms held where r²SCAN left them after a search in PBEsol, and corrected for its size", "program": "VASP 6.6.1, with our DFT code for the band gap and the permittivities, and pydefect 0.10.1 for the correction", "known_error": "This sort of defect wasn't checked systematically, but donors' levels deeper than 0.1 eV were 0.3 eV from measured ones on average, and anion vacancies' 0.5 eV."}, "notes": ["Charges from +3 to −3 were calculated, in a supercell of 64 atoms whose images lie 11.9 Å apart. There, at one mean-value k-point, away from Γ, VASP relaxed 19 defect structures with PBEsol, and then, with r²SCAN, the best at each charge that the defect held. A relaxation stops, often at its first step in the second functional, once it is predicted to gain under 4 meV more in the first or 8 meV in the second, and that gain is counted. One that runs out of steps may have up to 50 meV left. The size correction (after Kumagai and Oba) uses a static permittivity of 9.9 to 11.2 by axis, from our DFT code's perturbation theory with r²SCAN. That functional gives this crystal a direct gap of only 0.39 eV, so the permittivity is a rough one, from a coarse k-mesh that avoids the points of high symmetry.", "VASP then ran HSE06 on three of the defect's structures and on the perfect cell, with the atoms held. Those are the states that were stable in r²SCAN or might become so, and the hybrid hasn't tested any other charge. The valence-band top is the perfect cell's highest level, moved by r²SCAN's step from its k-point to the true top, and the gap of 1.2 eV is HSE06's by our DFT code. These values leave out spin–orbit coupling, which hardly changes the ground state's gap.", "Where Cu has a partly filled d or f shell, its levels are less sure, since its structures and spins are r²SCAN's, and a hybrid too can misplace such a shell.", "Only the nearest neighbours are listed, so longer bonds may be left out.", "The remaining notes are on the crystal's structure and ground state.", "A real form can lie above another if it is made at high pressure or temperature. DFT can also misrank two forms, as r²SCAN puts rutile above anatase, and hcp Co above bcc.", "r²SCAN puts Cu's and Ag's filled d levels too high, so such a compound's gap is typically 0.6 to 1.1 eV too narrow, and can close."], "caution": "Some of these results are doubtful; see the notes after them.", "structure": {"cell": {"a": 7.607, "b": 6.615, "c": 6.304}, "sites": [["Cu", "4b", 0.2508, 0.1683, 0], ["Zn", "2a", 0, 0.3341, 0.4953], ["Sn", "2a", 0, 0.664, 0.9957], ["S", "2a", 0, 0.3177, 0.867], ["S", "2a", 0, 0.671, 0.383], ["S", "4b", 0.2432, 0.1554, 0.3628]], "relaxed_in": "r²SCAN", "starting_structure": "a calculated one from the Materials Project"}, "values": {"host_band_gap_eV": 1.22, "stable_charges": [0, -1], "transition_levels": [{"charges": "0/-1", "above_valence_band_eV": null, "below_conduction_band_eV": null}]}, "ground_state": {"method": "r²SCAN", "program": "our DFT code", "energy_above_hull_meV_per_atom": 10, "magnetic_order": "none"}, "notes_on_the_results": {"notes": ["A carrier is widely spread in the hybrid. In so small a cell its exchange with itself and the size correction then make its level too deep, so that isn't settled. In our tests such acceptors came out 0.15 to 0.35 eV deeper than measured.", "As the Fermi level rises through the gap, the defect's charge goes from 0 to −1. (0/−1) isn't settled, and came out 0.27 eV above the valence-band top and 0.95 eV below the conduction-band bottom. No positive state was found to be stable in the gap (though the crossing (+1/0) lies only 0.06 eV inside the valence band).", "Counting from the valence-band top, the study from r²SCAN's energies, in the same gap, has (0/−1) at 0.11 eV.", "At a charge of −1, it has 4 S at 2.29 Å, where Zn had 4 S at 2.35 Å. At a charge of 0, with one unpaired electron, it has 4 S at 2.29 Å, where Zn had 4 S at 2.35 Å.", "At a charge of 0 a carrier has a wide orbital, which in so small a cell gains up to 0.10 eV too much by exchange with itself, so it may be bound that much less.", "The remaining notes are on the crystal's structure and ground state.", "Another structure of this formula, a measured one (COD 4328658) in space group I-4, lies 8 meV per atom below the crystal."]}, "run_times": {"this_property": ["Our DFT code, r²SCAN single point (16 atoms, 36 k-points): 27 s on 4 vCPUs (Intel Xeon).", "Our DFT code, HSE06 single point (16 atoms, 54 k-points): 2.9 min on 16 vCPUs (AMD EPYC).", "Our DFT code, r²SCAN single point with band energies (16 atoms, 64 k-points, bands at 4 k-points): 48 s on 4 vCPUs (Intel Xeon).", "Our DFT code, r²SCAN DFPT permittivity and Born charges with their ground state (16 atoms, 36 k-points): 5.3 min on 16 vCPUs (AMD EPYC).", "Our DFT code, r²SCAN DFPT Γ-point phonons with their ground state (16 atoms, 36 k-points): 75 min on 16 vCPUs (AMD EPYC).", "pydefect, finite-size charge corrections, 21 runs: 2 to 3 s each on 4 vCPUs, summing to 57 s.", "Its runs, timed or not, include those on the perfect crystal, and the semilocal search for the defect's structures."]}}